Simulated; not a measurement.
{"formula": "NH4BePO4", "space_group": "Pna2_1", "property": "band gap under pressure", "method": {"name": "r²SCAN, from cells of slightly less and more volume with the shape and atoms relaxed, at 0 K", "program": "dft", "known_error": "In our tests of r²SCAN on nine mostly stiff crystals without moments, the gap's dE/d ln V was on average 1.0 eV from the measured one and its dE/dP 7 meV per GPa, though a soft crystal's error per GPa can be many times that."}, "notes": ["The remaining notes are on the crystal's structure and ground state.", "The gap in r²SCAN is typically 20 to 30% too narrow, by our tests."], "values": {"gap_slope_with_pressure_meV_per_GPa": 78.0, "gap_slope_with_log_volume_eV": -5.33, "least_direct_gap_slope_with_log_volume_eV": -5.33, "hydrostatic_bulk_modulus_GPa": 68.3}, "structure": {"cell": {"a": 8.721, "b": 8.588, "c": 4.936}, "sites": [["N", "4a", 0.0039, 0.1946, 0], ["H", "4a", 0.0068, 0.2938, 0.1146], ["H", "4a", 0.01, 0.2251, 0.8001], ["H", "4a", 0.0976, 0.8627, 0.5436], ["H", "4a", 0.0993, 0.1295, 0.0539], ["Be", "4a", 0.1748, 0.4072, 0.4858], ["P", "4a", 0.1841, 0.5855, 0.9862], ["O", "4a", 0.0104, 0.6076, 0.9929], ["O", "4a", 0.2328, 0.455, 0.1833], ["O", "4a", 0.2357, 0.5383, 0.6986], ["O", "4a", 0.2385, 0.2373, 0.5673]], "relaxed_in": "r²SCAN", "starting_structure": "a calculated one from the Materials Project"}, "ground_state": {"method": "r²SCAN", "program": "dft", "energy_above_hull_meV_per_atom": 0, "band_gap_eV": 5.9, "magnetic_order": "none"}, "notes_on_the_results": {"notes": ["With 2% less and more volume (steps of 0.02 in ln V), and the shape and atoms relaxed, the pressure changes by +1.43 and −1.30 GPa, which is a bulk modulus of 68.3 GPa. Each 1% of volume changes a by 0.37%, b by 0.34% and c by 0.29%.", "The r²SCAN gap changes by +104 meV when squeezed and by −109 meV when stretched, so dE/d ln V is −5.33 eV and dE/dP is 78.0 meV per GPa.", "The gap stays direct, so the least direct gap has nearly the same slope."]}, "run_times": {"this_property": ["r²SCAN relaxation in a fixed cell, 6 runs (44 atoms, 108 k-points): from 21 s (1 step) to 50 s (7 steps) on 16 vCPUs (AMD EPYC), summing to 3.4 min.", "r²SCAN single point with band energies, 3 runs (44 atoms, 24 k-points, bands at 46 k-points): 18 to 19 s each on 16 vCPUs (AMD EPYC), summing to 56 s.", "Together these used 70 vCPU-minutes."]}}